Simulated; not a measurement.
{"formula": "TlIn5Se8", "space_group": "C2/m", "property": "electric field gradients and quadrupole couplings", "method": {"name": "r²SCAN+rVV10", "program": "dft", "known_error": "In our tests on 74 crystals, 83 quadrupole couplings of various elements lay typically 10% from the measured ones, and within 25% four times in five, though small ones can be far off."}, "notes": ["The gradients are for atoms at rest. Vzz is the tensor's principal value of largest size. A coupling is the size of eQVzz/h, for the isotope's tabulated quadrupole moment Q (Stone, IAEA, INDC(NDS)-0833, 2021). A site's number counts its element's sites in the structure's order.", "Spin–orbit coupling is left out, which can move the gradients at and beside Tl and In. In our tests it moved some heavy elements' by next to nothing, and Bi's in Bi₂Se₃ by over half.", "We haven't compared a gradient at Tl with measurement, so the known error doesn't cover it.", "The remaining notes are on the crystal's structure and ground state.", "The gap in r²SCAN+rVV10 is typically 20 to 30% too narrow, by our tests."], "caution": "Some of these results are doubtful; see the notes after them.", "values": {"sites": {"Tl": {"Vzz_1e21_V_per_m2": 10.8, "asymmetry": 0.58}, "In1": {"Vzz_1e21_V_per_m2": -1.52, "asymmetry": 0.52, "Vzz_axis": "along b", "isotope": "115In", "quadrupole_coupling_size_MHz": 28.4, "highest_NQR_line_MHz": 4.62}, "In2": {"Vzz_1e21_V_per_m2": -12.1, "asymmetry": 0.11, "Vzz_axis": "towards a neighbouring Se", "isotope": "115In", "quadrupole_coupling_size_MHz": 226, "highest_NQR_line_MHz": 37.6}, "In3": {"Vzz_1e21_V_per_m2": 2.78, "asymmetry": 0.83, "Vzz_axis": "towards a neighbouring Se", "isotope": "115In", "quadrupole_coupling_size_MHz": 51.9, "highest_NQR_line_MHz": 8.15}, "Se1": {"Vzz_1e21_V_per_m2": 6.6, "asymmetry": 0.13}, "Se2": {"Vzz_1e21_V_per_m2": 18.2, "asymmetry": 0.66}, "Se3": {"Vzz_1e21_V_per_m2": -4.77, "asymmetry": 0.04}, "Se4": {"Vzz_1e21_V_per_m2": -7.27, "asymmetry": 0.4}}}, "structure": {"cell": {"a": 19.804, "b": 4.015, "c": 9.675, "beta": 102}, "sites": [["Tl", "2a", 0, 0, 0], ["In", "2d", 0, 0.5, 0.5], ["In", "4i", 0.1394, 0, 0.394], ["In", "4i", 0.218, 0, 0.8395], ["Se", "4i", 0.0871, 0, 0.6214], ["Se", "4i", 0.2604, 0, 0.345], ["Se", "4i", 0.3389, 0, 0.0282], ["Se", "4i", 0.4371, 0, 0.7306]], "relaxed_in": "r²SCAN+rVV10", "starting_structure": "a calculated one from the Materials Project"}, "ground_state": {"method": "r²SCAN+rVV10", "program": "dft", "energy_above_hull_meV_per_atom": 1, "magnetic_order": "none"}, "notes_on_the_results": {"notes": ["By Löwdin's projections, In1's p orbital along the axis of Vzz holds 0.54 electrons, and the two across it 0.54 each on average; In2's p orbital along the axis of Vzz holds 0.57 electrons, and the two across it 0.50 each on average; In3's p orbital along the axis of Vzz holds 0.52 electrons, and the two across it 0.53 each on average. These counts move charge from anions to cations, so they compare only between sites with like neighbours, and to about 0.03 electron. In our tests an imbalance of under 0.2 electron followed the gradient poorly.", "Where the asymmetry is near 1, Vzz's sign and axis say little."]}, "run_times": {"this_property": ["r²SCAN+rVV10 single point with electric field gradients (14 atoms, 108 k-points): 17 s on 16 vCPUs (Intel Xeon).", "r²SCAN+rVV10 single point (14 atoms, 108 k-points): 10 s on 16 vCPUs (AMD EPYC).", "Together these used 7.2 vCPU-minutes."]}}